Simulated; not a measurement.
{"formula": "Ca2Pd4AuSb3", "space_group": "P-4m2", "property": "Mössbauer parameters", "of": {"nucleus": "197Au"}, "method": {"name": "r²SCAN", "program": "dft", "known_error": "Those of linear gold(I) were 11 to 38% too small, and those of square-planar gold(III) up to 1.9 mm/s off, most of all where the measured one is near zero."}, "notes": ["Spin–orbit coupling is left out, which can move the gradients at and beside Au and Sb. In our tests it moved some heavy elements' by next to nothing, and Bi's in Bi₂Se₃ by over half."], "values": {"sites": {"Au": {"isomer_shift_mm_per_s": null, "quadrupole_splitting_mm_per_s": 0.87, "Vzz_1e21_V_per_m2": 8.18, "asymmetry": 0, "Vzz_axis": "along c"}}}, "structure": {"cell": {"a": 4.443, "c": 11.04}, "sites": [["Ca", "2g", 0, 0.5, 0.2538], ["Pd", "1a", 0, 0, 0], ["Pd", "1b", 0.5, 0.5, 0], ["Pd", "2g", 0, 0.5, 0.6378], ["Au", "1c", 0.5, 0.5, 0.5], ["Sb", "1d", 0, 0, 0.5], ["Sb", "2g", 0, 0.5, 0.868]], "relaxed_in": "r²SCAN", "starting_structure": "a calculated one from the Alexandria database"}, "ground_state": {"method": "r²SCAN", "program": "dft", "energy_above_hull_meV_per_atom": 49, "magnetic_order": "none"}, "notes_on_the_results": {"notes": ["The parameters are for atoms at rest. Velocities are for the γ ray of 77.3 keV. The splitting has the sign of eQVzz, for the ground level's tabulated quadrupole moment Q of +547 mb (Stone, IAEA, INDC(NDS)-0833, 2021).", "At Au the isomer shift comes out as +1.69 mm/s.", "By Löwdin's projections in the DFT code, Au's d orbitals hold 9.75 electrons, and dxy + dx²−y² − (dxz + dyz)/2 − dz² is −0.01, with z along the axis of Vzz. These counts move charge from anions to cations, so they compare only between sites with like neighbours, and to about 0.03 electron. A positive imbalance makes Vzz more positive, but uneven p orbitals, which aren't counted, often outweigh it.", "The isomer shift is against a source in Pt, from the density at the nucleus by a straight line that is fitted to the measured shifts of 12 sites. It misses those by nearly a fifth of their range, so the shift isn't given as a value."]}, "run_times": {"this_property": ["r²SCAN single point with electric field gradients (10 atoms, 1,960 k-points): 3.6 min on 4 vCPUs (Intel Xeon).", "r²SCAN single point with electric field gradients on a coarser k-mesh as a check (10 atoms, 784 k-points): 52 s on 4 vCPUs (Intel Xeon).", "r²SCAN single point (10 atoms, 384 k-points): 28 s on 4 vCPUs (AMD EPYC).", "Together these used 20 vCPU-minutes."]}}